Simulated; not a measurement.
{"formula": "Ba3MoO6", "space_group": "R-3", "property": "band gap", "method": {"name": "HSE06, without phonons or spin–orbit coupling, but for the values that name the coupling", "program": "dft", "known_error": "In our tests on 25 oxides of early transition metals to which it gave 2 to 4 eV, HSE06 missed the measured gap, mostly an edge of absorption, by 0.4 eV on average, and was usually too wide."}, "notes": ["HSE06's band edges were sought on its k-mesh, at points where the ground state's bands lie at or near their edges, and where its own levels pointed to a narrower gap. So a place that symmetry doesn't fix is usually taken from those bands, and is only rough.", "Coordinates of k are in the reciprocal axes of the conventional cell."], "values": {"band_gap_eV": 3.76, "gap_type": "indirect, but nearly direct", "valence_top_at": "near k = (0.08, 0.17, 1.07)", "conduction_bottom_at": "zone-boundary point k = (0.5, 0.5, 0)", "least_direct_gap_eV": 3.78, "least_direct_gap_at": "zone-boundary point k = (0.5, 0.5, 0)", "band_gap_with_spin_orbit_eV": 3.75}, "structure": {"cell": {"a": 10.305, "c": 11.999}, "sites": [["Ba", "18f", 0.0401, 0.2692, 0.2064], ["Mo", "3a", 0, 0, 0], ["Mo", "3b", 0, 0, 0.5], ["O", "18f", 0.0249, 0.1635, 0.9059], ["O", "18f", 0.0225, 0.1674, 0.4104]], "relaxed_in": "r²SCAN", "starting_structure": "a calculated one from the Alexandria database"}, "ground_state": {"method": "r²SCAN", "program": "dft", "energy_above_hull_meV_per_atom": 60, "band_gap_eV": 2.78, "magnetic_order": "none"}, "notes_on_the_results": {"notes": ["At their nearest, the two edges' k-points lie 0.21 Å⁻¹ apart.", "The gap with spin–orbit coupling is HSE06's, less the 0.01 eV that the coupling takes from the gap in r²SCAN on this structure.", "The remaining notes are on the crystal's structure and ground state.", "Another structure of this formula, one from Alexandria in space group P2_1/c, lies 37 meV per atom below the crystal."]}, "run_times": {"this_property": ["HSE06 single point with band energies (20 atoms, 32 k-points, bands at 1 k-point): 36 s on 16 vCPUs (AMD EPYC).", "r²SCAN+SOC single point with band energies (20 atoms, 32 k-points, with a search for the band edges over many further k-points): 16 s on 16 vCPUs (AMD EPYC).", "Together these used 14 vCPU-minutes.", "Of these, the runs added for a study of the band edges with spin–orbit coupling (methods run: r²SCAN+SOC) used 4.3 vCPU-minutes.", "A calculation may also rest on runs that weren't added for it."]}}